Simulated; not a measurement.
{"formula": "Pb6CdTeO10", "space_group": "C222_1", "property": "surface energy and band edges", "of": {"face": "(1 1 0)", "termination": "Pb, with half a plane of Pb2O2 at 0.51 Å and O at 1.37 Å beneath it as cut"}, "method": {"name": "r²SCAN on a slab, with HSE06 for the band edges that are marked so", "program": "dft", "known_error": "In our tests on ten faces, ionisation energies were on average 0.4 eV off in HSE06 and 0.8 in r²SCAN, and up to 1.1 and 1.7 too low (MgO), and seven faces' affinities 0.3 and 0.4 eV off on average, and up to 0.9 and 1.2; the surface energy is untested."}, "notes": ["The cut isn't flat, but goes round some atoms.", "The cut breaks 7.1 Pb–O (2.47 to 2.64 Å) bonds per nm², besides 4.7 Pb–O (2.79 to 2.97 Å) contacts, for the two new faces together.", "The slab is bare and stoichiometric. A learned potential (PET-OMat) chose its cut and starting positions, from which r²SCAN relaxed it, with its middle held. A reconstruction may have been missed.", "The remaining notes are on the crystal's structure and ground state.", "The gap in r²SCAN is typically 20 to 30% too narrow, by our tests.", "With spin–orbit coupling a gap in r²SCAN is usually too narrow, so it needn't be nearer the real one than the gap without."], "caution": "The crystal's structure or ground state is in some doubt; see the notes after the results.", "structure": {"cell": {"a": 9.233, "b": 11.643, "c": 11.396}, "sites": [["Pb", "4a", 0.1979, 0, 0], ["Pb", "4b", 0, 0.4932, 0.25], ["Pb", "8c", 0.002, 0.2794, 0.9839], ["Pb", "8c", 0.2112, 0.214, 0.2617], ["Cd", "4b", 0, 0.9234, 0.25], ["Te", "4a", 0.8247, 0, 0], ["O", "8c", 0.0186, 0.0603, 0.3985], ["O", "8c", 0.125, 0.3779, 0.6538], ["O", "8c", 0.1459, 0.1728, 0.8712], ["O", "8c", 0.1692, 0.1396, 0.5925], ["O", "8c", 0.184, 0.431, 0.8952]], "relaxed_in": "r²SCAN", "starting_structure": "a calculated one from the Materials Project", "slab": {"atoms": 108, "thickness_A": 21.7, "surface_cell": {"a": 7.43, "b": 11.4, "gamma": 90.0}}}, "values": {"surface_energy_J_per_m2": 0.35, "ionisation_energy_eV": 5.24, "electron_affinity_eV": 2.66, "ionisation_energy_hse06_eV": 5.54, "electron_affinity_hse06_eV": 2.48, "gap_at_face_eV": 2.58, "tensile_surface_stress_averaged_over_directions_N_per_m": 0.1, "outer_atoms_move_out_from_slab_middle_A": {"Pb": -0.27}}, "ground_state": {"method": "r²SCAN", "program": "dft", "energy_above_hull_meV_per_atom": 1, "magnetic_order": "none"}, "notes_on_the_results": {"notes": ["The values leave out spin–orbit coupling, which takes the crystal's gap from 2.58 to 2.44 eV, and can move both band edges.", "The remaining notes are on the crystal's structure and ground state.", "The ground state's band edges weren't searched for again with spin–orbit coupling, so its gap with that may be too wide."]}, "run_times": {"this_property": ["The learned potential PET-OMat, first guess at the structure, which DFT may not use (36 atoms): 15 s on 4 vCPUs (AMD EPYC).", "The learned potential PET-OMat, screening and relaxations of candidate slabs, 4 runs (at most 128 atoms): from 1.8 min (1 face) to 9.8 min (12 faces) on 16 vCPUs (AMD EPYC), summing to 19 min.", "r²SCAN relaxation in a fixed cell, 10 runs (cell with vacuum): from 56 s (108 atoms, 2 k-points, 7 steps) to 5.3 min (108 atoms, 6 k-points, 8 steps) on 16 vCPUs (Intel Xeon), summing to 23 min.", "r²SCAN single point, 17 runs: from 25 s (36 atoms, 9 k-points, cell with vacuum) to 9.2 min (108 atoms, 32 k-points, cell with vacuum) on 16 vCPUs (Intel Xeon), summing to 44 min.", "r²SCAN single point, 5 runs (36 atoms): from 42 s (4 k-points, cell with vacuum) to 1.7 min (24 k-points) on 4 vCPUs (Intel Xeon), summing to 5.6 min.", "r²SCAN single point with band energies, 5 runs (cell with vacuum): from 3.2 min (72 atoms, 9 k-points, bands at 20 k-points) to 13 min (180 atoms, 6 k-points, bands at 12 k-points) on 16 vCPUs (Intel Xeon), summing to 38 min.", "r²SCAN single point with band energies, 2 runs (36 atoms, bands at 1 k-point): 42 s (16 k-points) and 50 s (18 k-points) on 4 vCPUs (Intel Xeon).", "HSE06 single point with band energies (36 atoms, 18 k-points, bands at 5 k-points): 1.7 min on 32 vCPUs (Intel Xeon).", "HSE06 single point, 4 runs (cell with vacuum): from 54 s (36 atoms, 4 k-points) to 5.5 min (108 atoms, 2 k-points) on 16 vCPUs (Intel Xeon), summing to 16 min.", "Together these used 39 vCPU-hours.", "These runs were for 6 cuts of its faces together."]}}